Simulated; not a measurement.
{"formula": "Zr3RhSe", "space_group": "Cmcm", "property": "optical response and colour of a metal", "method": {"name": "r²SCAN", "program": "dft", "known_error": "In our tests on 21 metals, its reflectance near 633 nm missed the measured one by 4 percentage points in the median, but by 19 to 28 in copper, TiN and AuAl₂, and in an earlier test by 38 in VN."}, "notes": ["The spectrum is that of independent particles, without local fields or spin–orbit coupling. The free electrons' damping isn't calculated, but taken as 0.1 eV. The transitions between bands are smeared by 0.1 eV, and their lifetimes, which would smooth peaks and dips, are left out.", "A reflectance is a flat surface's at normal incidence, and the colour is that of its mirror reflection in daylight. They and ε are means over polarisations. The film is free-standing and has that mean ε, and the sunlight is AM1.5G. The sphere is far smaller than the wavelength, and a value for a range is a mean over photon energy.", "The lowest plasmon is taken as the first energy at which ε₁ rises through zero with an ε₂ under 2, or under 5 if that zero is sharp. The strongest peak of energy loss can lie far higher. Over 8 eV ε₁ often grazes zero, so the plasmon can be many eV wide, and another zero could have counted. Its energy hasn't been tested against measurement."], "values": {"unscreened_plasma_energy_of_free_electrons_eV": 2.92, "least_unscreened_plasma_energy_over_polarisations_eV": 2.14, "polarisation_of_plasmon_and_onset": "along a", "lowest_plasmon_eV": 16.54, "interband_onset_eV": null, "reflectance_percent": {"450 nm": 43, "550 nm": 51, "633 nm": 53, "650 nm": 55}, "permittivity_at_633_nm": {"ε1": -0.83, "ε2": 18}, "interband_ε2": {"0.5 eV": 51, "0.75 eV": 49, "1 eV": 29, "1.25 eV": 29, "1.5 eV": 28, "2 eV": 17, "3 eV": 12, "5 eV": 10}, "plasmonic_quality_−ε1/ε2_at_633_nm": 0.05, "colour_CIELAB": {"L*": 76, "a*": 0, "b*": 7, "C*": 7}, "sunlight_absorbed_by_an_opaque_piece_percent": 45, "daylight_through_a_10_nm_film_percent": 28, "width_of_hyperbolic_range_eV": 0.0, "absorption_of_a_small_sphere_in_water_um2_per_um3": {"400 to 700 nm": 17, "700 to 1350 nm": 4.6}, "mean_interband_ε2_from_800_to_2500_nm": 36}, "structure": {"cell": {"a": 3.521, "b": 12.21, "c": 9.717}, "sites": [["Zr", "4c", 0, 0.0773, 0.25], ["Zr", "8f", 0, 0.3423, 0.0801], ["Rh", "4c", 0, 0.7434, 0.25], ["Se", "4a", 0, 0, 0]], "relaxed_in": "r²SCAN", "starting_structure": "a calculated one from the Open Quantum Materials Database"}, "ground_state": {"method": "r²SCAN", "program": "dft", "energy_above_hull_meV_per_atom": 76, "magnetic_order": "none"}, "notes_on_the_results": {"notes": ["The free electrons' plasma energy is 2.92 eV (3.9 along a, 2.5 along b and 2.1 along c). The plasmon is given for light polarised along a, where the crystal conducts best. That polarisation's ε₁ first rises through zero at 1.21 eV, but with an ε₂ of 25 that is too damped to count as a plasmon. The lowest zero that is sharp, or has little loss, is the plasmon at 16.54 eV.", "For light polarised along a, the ε₂ of the transitions between bands is already over 1 at 0.3 eV, the lowest energy that is looked at, so no onset is given. A clear window, in which it stays under 1 just above the plasmon, is looked for only where the plasmon lies under 5 eV.", "At 633 nm, by axis, ε is −2.1 + 17i along a, −2.2 + 17i along b and 1.8 + 19i along c. Depending on the polarisation, it reflects 54% along a, 54% along b and 52% along c, a contrast of 2 points.", "The absorption of a small sphere of it in water has no strong, clear peak between 0.5 and 5 eV, but rises to 48 μm² per μm³ by 5 eV. The sphere's plasmon needs ε₁ near −3.5 and a small ε₂.", "From 1.30 eV to 2.56 eV, ε₁ is negative for one polarisation and positive for another, and that is the widest of several such stretches. But to count as hyperbolic it has to be larger in size than ε₂ in both, and no such range is 0.05 eV wide. Within that stretch it comes nearest at 1.66 eV, where ε is −7.1 + 28i along a, −3.2 + 25i along b and 7.6 + 29i along c."]}, "run_times": {"this_property": ["r²SCAN single point with independent-particle optics (10 atoms, 288 k-points, 144-point k-mesh for the optics, 171 bands, k·p interpolation between the k-points): 2.5 min on 4 vCPUs (Intel Xeon)."]}}